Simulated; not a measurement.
{"formula": "ZrZnAl2", "space_group": "P4/mmm", "property": "electric field gradients and quadrupole couplings", "method": {"name": "r²SCAN", "program": "dft", "known_error": "In our tests on 74 crystals, 83 quadrupole couplings of various elements lay typically 10% from the measured ones, and within 25% four times in five, though small ones can be far off."}, "notes": ["The gradients are for atoms at rest. Vzz is the tensor's principal value of largest size. A coupling is the size of eQVzz/h, for the isotope's tabulated quadrupole moment Q (Stone, IAEA, INDC(NDS)-0833, 2021)."], "caution": "Some of these results are doubtful; see the notes after them.", "structure": {"cell": {"a": 4.077, "c": 4.021}, "sites": [["Zr", "1a", 0, 0, 0], ["Zn", "1c", 0.5, 0.5, 0], ["Al", "2e", 0, 0.5, 0.5]], "relaxed_in": "r²SCAN", "starting_structure": "a calculated one from the Materials Project"}, "values": {"sites": {"Zr": {"Vzz_1e21_V_per_m2": 0.89, "asymmetry": 0.0, "isotope": "91Zr", "quadrupole_coupling_size_MHz": 3.78, "highest_NQR_line_MHz": 1.13}, "Zn": {"Vzz_1e21_V_per_m2": 4.72, "asymmetry": 0.0, "isotope": "67Zn", "quadrupole_coupling_size_MHz": 13.9, "highest_NQR_line_MHz": 4.18}, "Al": {"Vzz_1e21_V_per_m2": 2.74, "asymmetry": 0.02, "Vzz_axis": "at right angles to c", "isotope": "27Al", "quadrupole_coupling_size_MHz": 9.71, "highest_NQR_line_MHz": 2.91}}}, "ground_state": {"method": "r²SCAN", "program": "dft", "energy_above_hull_meV_per_atom": 0, "magnetic_order": "none"}, "notes_on_the_results": {"notes": ["Among the atoms of Al, Vzz lies along 2 different directions.", "By Löwdin's projections, Al's p orbital along the axis of Vzz holds 0.73 electrons, and the two across it 0.87 each on average. These counts move charge from anions to cations, so they compare only between sites with like neighbours, and to about 0.03 electron. In our tests an imbalance of under 0.2 electron followed the gradient poorly.", "At Zr and Zn, a coarser mesh of k-points may change the gradient by up to a quarter, or by 0.04 × 10²¹ V/m² where it is small."]}, "run_times": {"this_property": ["r²SCAN single point with electric field gradients (4 atoms, 14,896 k-points): 10 s on 16 vCPUs (AMD EPYC).", "r²SCAN single point with electric field gradients (4 atoms, 5,488 k-points): 17 s on 4 vCPUs (AMD EPYC).", "r²SCAN single point (4 atoms, 3,168 k-points): 14 s on 4 vCPUs (AMD EPYC).", "Together these used 4.7 vCPU-minutes."]}}